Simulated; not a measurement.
{"series": "H beside B on the Si site of Si in a stack of SiO₂ on Si(001), by its depth at interface 1, Si(001) under SiO₂", "what_changes": "its depth, and with it the local bonds and strain, which differ from site to site", "about": "These values are gathered from the members' own records, and the series may have further members that aren't given here. A pair of members is compared in the methods that have both. The methods disagree on it if two put it in opposite orders, each by more than any stated margin, and it's otherwise too close to tell if one is within that margin. Signs are counted likewise. A percentage is null where the mean size is within the margin. Agreement between methods doesn't show that they're right.", "quantities": [{"quantity": "the binding energy against the free atoms or radicals, in eV, with the Fermi level at mid-gap in Si", "methods_and_checks": ["Plane-wave PAW DFT, with waves that fade out about a cutoff of 510 eV and end at 561, the one k-point (¼, ¼, ¼) and 0.01 eV of Gaussian smearing. The meta-GGA r²SCAN and the screened hybrid HSE06 each relaxed all the atoms, at a fixed lattice. The learned potential PET-MAD proposed the forms. Each defect is in its lowest held charge, and a group such as OH is whole unless a note says otherwise. A layer's band edges are calculated apart, in the same functional on a k-mesh, and lined up by the potential at its inner atoms. They are the bulk material's, and lack a thin layer's confinement, though a monolayer's are those of the lone sheet. A crystal's have r²SCAN's shift from spin–orbit coupling, which nothing else has, and a glass's lie in the tails of its bands. Against 10 measured activation energies of H₂'s reaction with dangling bonds and of the H's loss, with zero-point terms, HSE06 was 0.35 eV off on average (16% of their size). That missed our marks, but beat predicting no change between like cases. The others' mean misses were: HISS 0.36 eV (17%), r²SCAN 0.39 eV (18%). At the Si and Ge of a channel, its barriers counted from H₂ in the gas were on average 0.33 eV too low (21%), and its energies to free an H atom 0.48 eV too high (18%). Some of the measured barriers count from H₂ dissolved in the oxide, which could move that first error by 0.1 eV (6%) either way. Those are all in Si, SiGe, SiC or SiO₂, and no other material's, passivant's or step's energy was checked. r²SCAN's anharmonic X–H stretches were on average 2.6% from 12 measured ones, some of them on free surfaces. That failed our check, as it did no better between like cases than predicting no change. Against 10 measured levels of dangling bonds at Si and SiC under SiO₂, HSE06 was 0.58 eV off on average (28% of the gap). That failed our check, as it did no better between like cases than predicting no change. On Si its +1/0 levels were on average 0.31 eV too low (28%), and its 0/−1 levels 0.13 eV too high (12%). On SiC those of a C adatom over a second-layer C, which may not be the measured centre, were 2.01 eV too high (62%). Against 46 measured levels of main-group defects in bulk crystals, placed in the middle of such stacks' channels, HSE06 gave a value for 43, and was 0.13 eV off on average (7% of the gap). That missed our marks, but beat predicting no change between like cases. Against 24 measured levels of transition metals placed likewise, HSE06 was 0.18 eV off on average (13% of the gap). That passed our check. Against 9 measured levels in insulators, which are less surely assigned, HSE06 gave a value for 7, and was 0.54 eV off on average (8% of the insulator's calculated gap), mostly too low. That missed our marks, but beat predicting no change between like cases. Against 36 measured valence offsets at insulators, HSE06 was 0.73 eV off on average (36% of their size), mostly too low. That missed our marks, but beat predicting no change between like cases. HSE06's isotropic hyperfine couplings were a median of 22% from 9 measured ones. That missed our marks, but beat predicting no change between like cases. For SiO₂ on Si(001), the HSE06 barrier for holes from Si into amorphous SiO₂, as a mean over its interfaces, is 0.74 eV (17%) under the median of 4 laboratories' measurements. For SiO₂ on Si(001), the HSE06 barrier for electrons from the valence edge of Si into amorphous SiO₂, as a mean over its interfaces, is 0.49 eV (12%) under the median of 2 laboratories' measurements."], "members": [{"member": "at a depth of 0.6 Å (Si121, which was bonded to two O and two Si)", "HSE06": 3.22, "HISS": 3.29, "r²SCAN": 3.23}, {"member": "at a depth of 3.7 Å (Si102, which was bonded to four Si)", "note": "At mid-gap HSE06 has the charge −1 when bare, and 0 with the passivant. In HSE06's charge −1 and −2 the passivant isn't bonded to B259, as it is in the rest. A level between the two sorts moves the passivant, which may have a barrier. With the passivant: In charge −1 the atoms ended in different forms in HSE06 and r²SCAN, so part of their difference is one of structure.", "HSE06": 1.82, "HISS": 1.96, "r²SCAN": 1.88}, {"member": "at a depth of 7.8 Å (Si79, which was bonded to four Si)", "note": "At mid-gap HSE06 has the charge −1 when bare, and 0 with the passivant. In HSE06's charge −2 the passivant isn't bonded to B259, as it is in the rest. A level between the two sorts moves the passivant, which may have a barrier.", "HSE06": 1.76, "HISS": 1.9, "r²SCAN": 1.81}], "agreement": {"margin": 0.05, "all methods": {"on_each_member's_sign": {"agree": 3, "disagree": 0}, "on_each_pair's_order": {"agree": 3, "disagree": 0}}, "HISS against HSE06": {"on_each_member's_sign": {"agree": 3, "disagree": 0}, "on_each_pair's_order": {"agree": 3, "disagree": 0}, "mean_difference": 0.117, "mean_absolute_difference_as_percent_of_the_mean_size": 5.1, "mean_absolute_difference_in_changes_between_members_as_percent_of_their_mean_size": 4.8}, "r²SCAN against HSE06": {"on_each_member's_sign": {"agree": 3, "disagree": 0}, "on_each_pair's_order": {"agree": 3, "disagree": 0}, "mean_difference": 0.04, "mean_absolute_difference_as_percent_of_the_mean_size": 1.8, "mean_absolute_difference_in_changes_between_members_as_percent_of_their_mean_size": 3.4}}}, {"quantity": "the energy that passivation takes up, in eV, with atoms exchanged with their elements and the Fermi level at mid-gap in Si", "methods_and_checks": ["Plane-wave PAW DFT, with waves that fade out about a cutoff of 510 eV and end at 561, the one k-point (¼, ¼, ¼) and 0.01 eV of Gaussian smearing. The meta-GGA r²SCAN and the screened hybrid HSE06 each relaxed all the atoms, at a fixed lattice. The learned potential PET-MAD proposed the forms. Each defect is in its lowest held charge, and a group such as OH is whole unless a note says otherwise. A layer's band edges are calculated apart, in the same functional on a k-mesh, and lined up by the potential at its inner atoms. They are the bulk material's, and lack a thin layer's confinement, though a monolayer's are those of the lone sheet. A crystal's have r²SCAN's shift from spin–orbit coupling, which nothing else has, and a glass's lie in the tails of its bands. Against 10 measured activation energies of H₂'s reaction with dangling bonds and of the H's loss, with zero-point terms, HSE06 was 0.35 eV off on average (16% of their size). That missed our marks, but beat predicting no change between like cases. The others' mean misses were: HISS 0.36 eV (17%), r²SCAN 0.39 eV (18%). At the Si and Ge of a channel, its barriers counted from H₂ in the gas were on average 0.33 eV too low (21%), and its energies to free an H atom 0.48 eV too high (18%). Some of the measured barriers count from H₂ dissolved in the oxide, which could move that first error by 0.1 eV (6%) either way. Those are all in Si, SiGe, SiC or SiO₂, and no other material's, passivant's or step's energy was checked. r²SCAN's anharmonic X–H stretches were on average 2.6% from 12 measured ones, some of them on free surfaces. That failed our check, as it did no better between like cases than predicting no change. Against 10 measured levels of dangling bonds at Si and SiC under SiO₂, HSE06 was 0.58 eV off on average (28% of the gap). That failed our check, as it did no better between like cases than predicting no change. On Si its +1/0 levels were on average 0.31 eV too low (28%), and its 0/−1 levels 0.13 eV too high (12%). On SiC those of a C adatom over a second-layer C, which may not be the measured centre, were 2.01 eV too high (62%). Against 46 measured levels of main-group defects in bulk crystals, placed in the middle of such stacks' channels, HSE06 gave a value for 43, and was 0.13 eV off on average (7% of the gap). That missed our marks, but beat predicting no change between like cases. Against 24 measured levels of transition metals placed likewise, HSE06 was 0.18 eV off on average (13% of the gap). That passed our check. Against 9 measured levels in insulators, which are less surely assigned, HSE06 gave a value for 7, and was 0.54 eV off on average (8% of the insulator's calculated gap), mostly too low. That missed our marks, but beat predicting no change between like cases. Against 36 measured valence offsets at insulators, HSE06 was 0.73 eV off on average (36% of their size), mostly too low. That missed our marks, but beat predicting no change between like cases. HSE06's isotropic hyperfine couplings were a median of 22% from 9 measured ones. That missed our marks, but beat predicting no change between like cases. For SiO₂ on Si(001), the HSE06 barrier for holes from Si into amorphous SiO₂, as a mean over its interfaces, is 0.74 eV (17%) under the median of 4 laboratories' measurements. For SiO₂ on Si(001), the HSE06 barrier for electrons from the valence edge of Si into amorphous SiO₂, as a mean over its interfaces, is 0.49 eV (12%) under the median of 2 laboratories' measurements."], "members": [{"member": "at a depth of 0.6 Å (Si121, which was bonded to two O and two Si)", "HSE06": -0.96, "HISS": -1.03, "r²SCAN": -0.9}, {"member": "at a depth of 3.7 Å (Si102, which was bonded to four Si)", "note": "At mid-gap HSE06 has the charge −1 when bare, and 0 with the passivant. In HSE06's charge −1 and −2 the passivant isn't bonded to B259, as it is in the rest. A level between the two sorts moves the passivant, which may have a barrier. With the passivant: In charge −1 the atoms ended in different forms in HSE06 and r²SCAN, so part of their difference is one of structure.", "HSE06": 0.45, "HISS": 0.3, "r²SCAN": 0.45}, {"member": "at a depth of 7.8 Å (Si79, which was bonded to four Si)", "note": "At mid-gap HSE06 has the charge −1 when bare, and 0 with the passivant. In HSE06's charge −2 the passivant isn't bonded to B259, as it is in the rest. A level between the two sorts moves the passivant, which may have a barrier.", "HSE06": 0.51, "HISS": 0.36, "r²SCAN": 0.52}], "agreement": {"margin": 0.05, "all methods": {"on_each_member's_sign": {"agree": 3, "disagree": 0}, "on_each_pair's_order": {"agree": 3, "disagree": 0}}, "HISS against HSE06": {"on_each_member's_sign": {"agree": 3, "disagree": 0}, "on_each_pair's_order": {"agree": 3, "disagree": 0}, "mean_difference": -0.123, "mean_absolute_difference_as_percent_of_the_mean_size": 19.3, "mean_absolute_difference_in_changes_between_members_as_percent_of_their_mean_size": 5.4}, "r²SCAN against HSE06": {"on_each_member's_sign": {"agree": 3, "disagree": 0}, "on_each_pair's_order": {"agree": 3, "disagree": 0}, "mean_difference": 0.0233, "mean_absolute_difference_as_percent_of_the_mean_size": 3.6, "mean_absolute_difference_in_changes_between_members_as_percent_of_their_mean_size": 4.1}}}, {"quantity": "the level 0/−1 with the passivant, in eV over the valence edge of Si", "methods_and_checks": ["Plane-wave PAW DFT, with waves that fade out about a cutoff of 510 eV and end at 561, the one k-point (¼, ¼, ¼) and 0.01 eV of Gaussian smearing. The meta-GGA r²SCAN and the screened hybrid HSE06 each relaxed all the atoms, at a fixed lattice. The learned potential PET-MAD proposed the forms. Each defect is in its lowest held charge, and a group such as OH is whole unless a note says otherwise. A layer's band edges are calculated apart, in the same functional on a k-mesh, and lined up by the potential at its inner atoms. They are the bulk material's, and lack a thin layer's confinement, though a monolayer's are those of the lone sheet. A crystal's have r²SCAN's shift from spin–orbit coupling, which nothing else has, and a glass's lie in the tails of its bands. Against 10 measured activation energies of H₂'s reaction with dangling bonds and of the H's loss, with zero-point terms, HSE06 was 0.35 eV off on average (16% of their size). That missed our marks, but beat predicting no change between like cases. The others' mean misses were: HISS 0.36 eV (17%), r²SCAN 0.39 eV (18%). At the Si and Ge of a channel, its barriers counted from H₂ in the gas were on average 0.33 eV too low (21%), and its energies to free an H atom 0.48 eV too high (18%). Some of the measured barriers count from H₂ dissolved in the oxide, which could move that first error by 0.1 eV (6%) either way. Those are all in Si, SiGe, SiC or SiO₂, and no other material's, passivant's or step's energy was checked. r²SCAN's anharmonic X–H stretches were on average 2.6% from 12 measured ones, some of them on free surfaces. That failed our check, as it did no better between like cases than predicting no change. Against 10 measured levels of dangling bonds at Si and SiC under SiO₂, HSE06 was 0.58 eV off on average (28% of the gap). That failed our check, as it did no better between like cases than predicting no change. On Si its +1/0 levels were on average 0.31 eV too low (28%), and its 0/−1 levels 0.13 eV too high (12%). On SiC those of a C adatom over a second-layer C, which may not be the measured centre, were 2.01 eV too high (62%). Against 46 measured levels of main-group defects in bulk crystals, placed in the middle of such stacks' channels, HSE06 gave a value for 43, and was 0.13 eV off on average (7% of the gap). That missed our marks, but beat predicting no change between like cases. Against 24 measured levels of transition metals placed likewise, HSE06 was 0.18 eV off on average (13% of the gap). That passed our check. Against 9 measured levels in insulators, which are less surely assigned, HSE06 gave a value for 7, and was 0.54 eV off on average (8% of the insulator's calculated gap), mostly too low. That missed our marks, but beat predicting no change between like cases. Against 36 measured valence offsets at insulators, HSE06 was 0.73 eV off on average (36% of their size), mostly too low. That missed our marks, but beat predicting no change between like cases. HSE06's isotropic hyperfine couplings were a median of 22% from 9 measured ones. That missed our marks, but beat predicting no change between like cases. For SiO₂ on Si(001), the HSE06 barrier for holes from Si into amorphous SiO₂, as a mean over its interfaces, is 0.74 eV (17%) under the median of 4 laboratories' measurements. For SiO₂ on Si(001), the HSE06 barrier for electrons from the valence edge of Si into amorphous SiO₂, as a mean over its interfaces, is 0.49 eV (12%) under the median of 2 laboratories' measurements."], "members": [{"member": "at a depth of 0.6 Å (Si121, which was bonded to two O and two Si)", "note": "In HSE06 these two charges are never the lowest together.", "HSE06": 3.26, "HISS": 3.77, "TASK": 3.21, "r²SCAN": 2.83}, {"member": "at a depth of 3.7 Å (Si102, which was bonded to four Si)", "note": "In HSE06's charge −1 and −2 the passivant isn't bonded to B259, as it is in the rest. A level between the two sorts moves the passivant, which may have a barrier. With the passivant: In charge −1 the atoms ended in different forms in HSE06 and r²SCAN, so part of their difference is one of structure.", "HSE06": 1.32, "HISS": 1.58, "TASK": 1.19, "r²SCAN": 1.02}, {"member": "at a depth of 7.8 Å (Si79, which was bonded to four Si)", "note": "In HSE06's charge −2 the passivant isn't bonded to B259, as it is in the rest. A level between the two sorts moves the passivant, which may have a barrier.", "HSE06": 1.34, "HISS": 1.65, "TASK": 1.2, "r²SCAN": 1.02}], "agreement": {"margin": 0.05, "HISS against HSE06": {"on_each_member's_sign": {"agree": 3, "disagree": 0}, "on_each_pair's_order": {"agree": 2, "disagree": 0, "too_close_to_tell": 1}, "mean_difference": 0.36, "mean_absolute_difference_as_percent_of_the_mean_size": 18.2, "mean_absolute_difference_in_changes_between_members_as_percent_of_their_mean_size": 12.9}, "TASK against HSE06": {"on_each_member's_sign": {"agree": 3, "disagree": 0}, "on_each_pair's_order": {"agree": 2, "disagree": 0, "too_close_to_tell": 1}, "mean_difference": -0.107, "mean_absolute_difference_as_percent_of_the_mean_size": 5.4, "mean_absolute_difference_in_changes_between_members_as_percent_of_their_mean_size": 4.6}, "r²SCAN against HSE06": {"on_each_member's_sign": {"agree": 3, "disagree": 0}, "on_each_pair's_order": {"agree": 2, "disagree": 0, "too_close_to_tell": 1}, "mean_difference": -0.35, "mean_absolute_difference_as_percent_of_the_mean_size": 17.7, "mean_absolute_difference_in_changes_between_members_as_percent_of_their_mean_size": 6.7}}}, {"quantity": "the level −1/−2 with the passivant, in eV over the valence edge of Si", "methods_and_checks": ["Plane-wave PAW DFT, with waves that fade out about a cutoff of 510 eV and end at 561, the one k-point (¼, ¼, ¼) and 0.01 eV of Gaussian smearing. The meta-GGA r²SCAN and the screened hybrid HSE06 each relaxed all the atoms, at a fixed lattice. The learned potential PET-MAD proposed the forms. Each defect is in its lowest held charge, and a group such as OH is whole unless a note says otherwise. A layer's band edges are calculated apart, in the same functional on a k-mesh, and lined up by the potential at its inner atoms. They are the bulk material's, and lack a thin layer's confinement, though a monolayer's are those of the lone sheet. A crystal's have r²SCAN's shift from spin–orbit coupling, which nothing else has, and a glass's lie in the tails of its bands. Against 10 measured activation energies of H₂'s reaction with dangling bonds and of the H's loss, with zero-point terms, HSE06 was 0.35 eV off on average (16% of their size). That missed our marks, but beat predicting no change between like cases. The others' mean misses were: HISS 0.36 eV (17%), r²SCAN 0.39 eV (18%). At the Si and Ge of a channel, its barriers counted from H₂ in the gas were on average 0.33 eV too low (21%), and its energies to free an H atom 0.48 eV too high (18%). Some of the measured barriers count from H₂ dissolved in the oxide, which could move that first error by 0.1 eV (6%) either way. Those are all in Si, SiGe, SiC or SiO₂, and no other material's, passivant's or step's energy was checked. r²SCAN's anharmonic X–H stretches were on average 2.6% from 12 measured ones, some of them on free surfaces. That failed our check, as it did no better between like cases than predicting no change. Against 10 measured levels of dangling bonds at Si and SiC under SiO₂, HSE06 was 0.58 eV off on average (28% of the gap). That failed our check, as it did no better between like cases than predicting no change. On Si its +1/0 levels were on average 0.31 eV too low (28%), and its 0/−1 levels 0.13 eV too high (12%). On SiC those of a C adatom over a second-layer C, which may not be the measured centre, were 2.01 eV too high (62%). Against 46 measured levels of main-group defects in bulk crystals, placed in the middle of such stacks' channels, HSE06 gave a value for 43, and was 0.13 eV off on average (7% of the gap). That missed our marks, but beat predicting no change between like cases. Against 24 measured levels of transition metals placed likewise, HSE06 was 0.18 eV off on average (13% of the gap). That passed our check. Against 9 measured levels in insulators, which are less surely assigned, HSE06 gave a value for 7, and was 0.54 eV off on average (8% of the insulator's calculated gap), mostly too low. That missed our marks, but beat predicting no change between like cases. Against 36 measured valence offsets at insulators, HSE06 was 0.73 eV off on average (36% of their size), mostly too low. That missed our marks, but beat predicting no change between like cases. HSE06's isotropic hyperfine couplings were a median of 22% from 9 measured ones. That missed our marks, but beat predicting no change between like cases. For SiO₂ on Si(001), the HSE06 barrier for holes from Si into amorphous SiO₂, as a mean over its interfaces, is 0.74 eV (17%) under the median of 4 laboratories' measurements. For SiO₂ on Si(001), the HSE06 barrier for electrons from the valence edge of Si into amorphous SiO₂, as a mean over its interfaces, is 0.49 eV (12%) under the median of 2 laboratories' measurements."], "members": [{"member": "at a depth of 0.6 Å (Si121, which was bonded to two O and two Si)", "note": "In HSE06 these two charges are never the lowest together.", "HSE06": 1.04, "HISS": 1.3, "TASK": 0.89, "r²SCAN": 0.81}, {"member": "at a depth of 3.7 Å (Si102, which was bonded to four Si)", "note": "In HSE06's charge −1 and −2 the passivant isn't bonded to B259, as it is in the rest. A level between the two sorts moves the passivant, which may have a barrier. With the passivant: In charge −1 the atoms ended in different forms in HSE06 and r²SCAN, so part of their difference is one of structure.", "HSE06": 1.42, "HISS": 1.82, "TASK": 1.33, "r²SCAN": 1.23}, {"member": "at a depth of 7.8 Å (Si79, which was bonded to four Si)", "note": "In HSE06's charge −2 the passivant isn't bonded to B259, as it is in the rest. A level between the two sorts moves the passivant, which may have a barrier.", "HSE06": 1.46, "HISS": 1.85, "TASK": 1.45, "r²SCAN": 1.32}], "agreement": {"margin": 0.05, "HISS against HSE06": {"on_each_member's_sign": {"agree": 3, "disagree": 0}, "on_each_pair's_order": {"agree": 2, "disagree": 0, "too_close_to_tell": 1}, "mean_difference": 0.35, "mean_absolute_difference_as_percent_of_the_mean_size": 26.8, "mean_absolute_difference_in_changes_between_members_as_percent_of_their_mean_size": 33.3}, "TASK against HSE06": {"on_each_member's_sign": {"agree": 3, "disagree": 0}, "on_each_pair's_order": {"agree": 2, "disagree": 0, "too_close_to_tell": 1}, "mean_difference": -0.0833, "mean_absolute_difference_as_percent_of_the_mean_size": 6.4, "mean_absolute_difference_in_changes_between_members_as_percent_of_their_mean_size": 33.3}, "r²SCAN against HSE06": {"on_each_member's_sign": {"agree": 3, "disagree": 0}, "on_each_pair's_order": {"agree": 2, "disagree": 0, "too_close_to_tell": 1}, "mean_difference": -0.187, "mean_absolute_difference_as_percent_of_the_mean_size": 14.3, "mean_absolute_difference_in_changes_between_members_as_percent_of_their_mean_size": 21.4}}}]}